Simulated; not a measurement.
{"formula": "Sr2MnSnO6", "space_group": "Fm-3m", "property": "altermagnetism and spin splitting", "method": {"name": "r²SCAN+U (U = 1.7 eV on Mn)", "program": "dft", "known_error": "Its classing of a given order agreed with a second analysis for all 137 antiferromagnets in our tests, so it is as sure as the calculated order and structure."}, "notes": ["These values belong to the calculated collinear order, which may well not be the real one, and another order would have others.", "The values leave out spin–orbit coupling.", "The remaining notes are on the crystal's structure and ground state.", "In our tests on oxides, the gap in r²SCAN with a U missed measured ones by 0.5 eV on average, and was about as often too wide as too narrow.", "r²SCAN+U can choose the wrong magnetic order, or give one to a crystal that really has none."], "values": {"is_altermagnet": false, "largest_spin_moment_within_a_sphere_μB": 2.58}, "structure": {"cell": {"a": 7.855}, "sites": [["Sr", "8c", 0.25, 0.25, 0.25], ["Mn", "4a", 0, 0, 0], ["Sn", "4b", 0.5, 0.5, 0.5], ["O", "24e", 0.2416, 0, 0]], "relaxed_in": "r²SCAN+U (U = 1.7 eV on Mn)", "starting_structure": "a calculated one from the Materials Project"}, "ground_state": {"method": "r²SCAN+U", "program": "dft", "energy_above_hull_meV_per_atom": 41, "magnetic_order": "antiferromagnetic"}, "notes_on_the_results": {"notes": ["In the calculated order, spins are opposed in 2/3 of the Mn–Mn pairs at 5.55 Å and in none at 7.86 Å. The real crystal's pattern can be another.", "It isn't an altermagnet, since a translation takes one spin's atoms to the other's, which makes the two spins' bands the same at every k-point. None of the orders that were searched is one."]}}